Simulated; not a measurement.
{"formula": "AuTeI", "space_group": "P2_1/c", "property": "relaxed structure and ground state", "method": {"name": "MS2", "program": "VASP 6.6.1", "in_general": "The crystal is relaxed with density functional theory in VASP, a plane-wave PAW code, using MS2, a meta-GGA functional, with spin. DFT starts from a learned potential's guess (PET-MAD or PET-OMat) where that lies near the starting structure, and from the starting structure too where the guess goes far. A few collinear magnetic orders are tried wherever a moment survives, and the relaxation keeps the starting symmetry unless such an order lowers it. All this is at 0 K, for perfectly ordered crystals, without zero-point energy, spin–orbit coupling, a Hubbard U or long-range dispersion forces. VASP gives the energies, forces and stresses, and our own optimiser moves the atoms and the cell, with the stress corrected for the finite cutoff. In our tests, runs on one structure settled in states up to 0.17 eV per atom apart, and volumes were up to 8% too small.", "caveats": ["Spin–orbit coupling, which is left out, may narrow this gap. In our tests on 207 iodides, pooled over methods from PBE and r²SCAN to hybrids and G₀W₀, it took 0.2 eV off the gap in the median, and up to 0.5."]}, "values": {"volume_Å3_per_atom": 34.45, "density_g_per_cm3": 7.25, "formation_energy_eV_per_atom": -0.108, "band_gap_eV": 1.21, "least_direct_gap_eV": 1.23, "magnetic_order": "none"}, "structure": {"cell": {"a": 7.612, "b": 7.728, "c": 7.261, "beta": 104.54}, "sites": [["Au", "4e", 0.0368, 0.1351, 0.2653], ["Te", "4e", 0.1583, 0.6377, 0.9821], ["I", "4e", 0.3107, 0.0761, 0.1031]], "relaxed_in": "MS2", "starting_structure": "a measured one from the Crystallography Open Database", "before_relaxation": {"space_group": "P2_1/c", "cell": {"a": 7.313, "b": 7.624, "c": 7.255, "beta": 106.26}, "sites": [["Au", "4e", 0.0346, 0.1395, 0.263], ["Te", "4e", 0.172, 0.6301, 0.991], ["I", "4e", 0.3242, 0.0857, 0.1108]]}}, "measured": ["Measured at an unlisted temperature: a = 7.313 Å, b = 7.624 Å, c = 7.255 Å and β = 106.26° (Fenner and Mootz, Journal of Solid State Chemistry, 1978; COD 1510182). The relaxed volume is 6.5% larger. In the measured cell, the relaxed fractional coordinates put every atom within 0.13 Å of its measured place."], "notes_on_the_results": {"notes": ["Relaxed AuTeI: space group P2_1/c, 12 atoms in the primitive cell, 34.45 Å³ per atom, 7.25 g/cm³", "Neighbours: Au has 3 Te (1 at 2.63, 1 at 2.65 and 1 at 2.68 Å) and 3 I (1 at 2.68, 1 at 3.57 and 1 at 3.64 Å) [AuTe₃I square, angles 76 to 100°]. Te has 3 Au (1 at 2.63, 1 at 2.65 and 1 at 2.68 Å). I has 3 Au (1 at 2.68, 1 at 3.57 and 1 at 3.64 Å). The shortest Au–Au distance is 3.90 Å.", "The strongest bonds, judged by their lengths, form layers, and the shortest contact between those is I–I at 3.75 Å.", "DFT ends in this structure both from the starting structure and from a learned potential's guess.", "Formation energy: −0.108 eV per atom, from fcc Au (space group Fm-3m), trigonal Te (space group P3_121) and solid I₂ (space group Cmce).", "Magnetism: no moments survive from a start with parallel spins.", "Band gap (MS2): 1.21 eV, indirect, from a point near k = (0.05, 0.4, 0.11) to a point near k = (0, 0.38, 0). At their nearest, the two edges' k-points lie 0.12 Å⁻¹ apart. The least direct gap is 1.23 eV, at a point near k = (0, 0.39, 0.06). Spin–orbit coupling, which is left out, may narrow this gap. In our tests on 207 iodides, pooled over methods from PBE and r²SCAN to hybrids and G₀W₀, it took 0.2 eV off the gap in the median, and up to 0.5. Here k is in the reciprocal axes of the conventional cell."]}, "run_times": {"this_calculation": ["VASP, MS2 single point, 2 runs (12 atoms, 16 k-points, spin-polarised, light settings): 3.7 to 6.2 min each on 4 vCPUs.", "The learned potential PET-OMat, finite-difference Hessian to precondition DFT's relaxation, 3 runs (12 atoms): 9 to 11 s each on 4 vCPUs, summing to 31 s.", "VASP, MS2 relaxation, 3 runs (12 atoms): from 4.5 min (8 k-points, 6 steps) to 8.0 min (16 k-points, 8 steps) on 16 vCPUs (AMD EPYC), summing to 19 min.", "VASP, MS2 single point with band energies (12 atoms, 24 k-points, bands at 173 k-points): 13 min on 16 vCPUs (AMD EPYC).", "Together these used 9.2 vCPU-hours."]}}